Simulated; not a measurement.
{"formula": "YScSe3", "space_group": "C2/m", "property": "refractive index and optical absorption", "method": {"name": "r²SCAN+rVV10 by independent particles, moved to HSE06's gap, without excitons, local fields, phonons or spin–orbit coupling", "program": "dft", "known_error": "In our tests on 54 crystals with direct gaps over 1.2 eV, it missed the refractive index measured below the gap by 3% on average, while Abbe numbers were about a quarter too high, and absorption near the edge was often only half the measured."}, "notes": ["The onsets share the error of HSE06's gap. In our tests on 150 semiconductors to which it gave 1 to 4 eV, HSE06 missed the measured gap by 0.3 eV on average, and was up to about 1 eV too narrow in ionic ones.", "Coordinates of k are in the reciprocal axes of the conventional cell."], "caution": "Some of these results are doubtful; see the notes after them.", "values": {"refractive_index_at_long_wavelengths": 2.72, "electronic_permittivity": 7.38, "refractive_index_at_589_nm": 3.1, "refractive_index_at_589_nm_by_polarisation": {"along b": 3.02, "at 25° from a": 3.13, "at 45° from c": 3.16}, "birefringence_at_long_wavelengths": 0.047, "birefringence_at_589_nm": 0.135, "abbe_number": null, "onset_of_direct_absorption_at_1_per_μm_eV": 2.36, "onset_above_band_gap_eV": 0.92, "onset_of_direct_absorption_at_10_per_μm_eV": 2.7, "direct_absorption_at_589_nm_per_μm": 0, "efficiency_of_an_ideal_solar_cell_0.5_μm_thick_by_direct_absorption_percent": 8.7}, "structure": {"cell": {"a": 6.822, "b": 12.063, "c": 6.68, "beta": 109.79}, "sites": [["Y", "4g", 0, 0.3318, 0], ["Sc", "2a", 0, 0, 0], ["Sc", "2d", 0, 0.5, 0.5], ["Se", "4i", 0.25, 0, 0.743], ["Se", "8j", 0.244, 0.156, 0.2535]], "relaxed_in": "r²SCAN+rVV10", "starting_structure": "a calculated one from the Alexandria database"}, "ground_state": {"method": "r²SCAN+rVV10", "program": "dft", "energy_above_hull_meV_per_atom": 25, "magnetic_order": "none"}, "notes_on_the_results": {"notes": ["Every transition is moved up by 0.52 eV, which makes the least direct gap 2.20 eV, as in HSE06. The band gap in HSE06 is 1.44 eV, and without phonons nothing is absorbed between the two.", "The transition across r²SCAN+rVV10's least direct gap, at the zone-boundary point k = (0, 1, 0), is weak: its Kane energy 2|p|²/m is 0.16 eV, as a mean over polarisations. The first transition at that point whose mean Kane energy is 1 eV or more lies 0.65 eV higher.", "Some polarisation reaches 1 per μm at 2.26 eV, and at 2.57 eV all of them do, a spread of 0.30 eV. The first polarisation lies at 52° from a and the last along b, 90° apart.", "Up to 9 eV, the mean ε₂, smoothed by 0.1 eV, has peaks of 9.7 at 3.1 eV, 7.8 at 4.5 eV and 6.9 at 6.5 eV.", "The mean index rises by 0.5377 from 656 to 486 nm, for an Abbe number of 3.9, which doesn't count, since the crystal absorbs at or near those wavelengths.", "Sunlight (AM1.5G) offers 31.3 mA/cm² above the band gap of 1.44 eV, of which a film 500 nm thick on a mirror, with no reflection at its front, absorbs 8.5 by direct transitions. With only the radiative loss of a perfect absorber with that gap, a film's efficiency would be 8.7%. With so indirect a gap a real film also absorbs with a phonon's help, as silicon does, and could be far more efficient.", "Spin–orbit coupling, which is left out, narrows the band gap by 0.09 eV, and may move the onsets by as much.", "The remaining notes are on the crystal's structure and ground state.", "At its size, the gap in r²SCAN+rVV10 is typically 20 to 40% too narrow, by our tests, and can be under half the real one."]}, "run_times": {"this_property": ["HSE06 single point (10 atoms, 4×4×4 k-mesh): 23 s on 16 vCPUs (AMD EPYC).", "r²SCAN+rVV10 single point with independent-particle optics (10 atoms, 135 k-points, 138 bands, k·p interpolation between the k-points): 2.1 min on 4 vCPUs (AMD EPYC).", "r²SCAN+rVV10 single point with independent-particle optics (10 atoms, 135 k-points, 1 k-point for the optics, 39 empty bands): 52 s on 4 vCPUs (AMD EPYC).", "Together these used 18 vCPU-minutes."]}}